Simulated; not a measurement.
{"formula": "CsBaAsSe4", "space_group": "P2_1/m", "property": "effective masses", "method": {"name": "r²SCAN+rVV10 without spin–orbit coupling or phonons, as the bare bands' conductivity masses, averaged over each edge's carriers at 300 K", "program": "The DFT code and BoltzTraP2 26.3.1", "known_error": "In our tests against HSE06 with spin–orbit coupling, r²SCAN's mean masses were 8% off for the electrons of 12 semiconductors and 13% off for the holes of nine, which were mostly too light."}, "notes": ["A carrier's mass is the harmonic mean over directions.", "The distance to the next band is the least at one k-point, among the states within 0.1 eV of the edge.", "Coordinates of k are in the reciprocal axes of the conventional cell.", "The remaining notes are on the crystal's structure and ground state.", "The gap in r²SCAN+rVV10 is typically 20 to 30% too narrow, by our tests."], "values": {"electron_mass_mₑ": 0.68, "electron_masses_by_direction_mₑ": {"along b": 0.39, "at 15° from c": 0.87, "at 15° from the normal to the bc plane": 1.4}, "electron_density_of_states_mass_mₑ": 0.73, "effective_density_of_conduction_states_at_300_K_per_cm3": 1.6e+19, "conduction_bottom_at": "zone-boundary point k = (0.5, 0, 0)", "distance_to_the_next_conduction_band_eV": 0.5, "hole_mass_mₑ": 0.87, "hole_masses_by_direction_mₑ": {"along b": 0.32, "at 5° from a": 3.2, "at 5° from the normal to the ab plane": 25}, "hole_density_of_states_mass_mₑ": 2.1, "effective_density_of_valence_states_at_300_K_per_cm3": 7.8e+19, "valence_top_at": "zone-boundary point k = (0.5, 0, 0)", "distance_to_the_next_valence_band_eV": 0.12}, "structure": {"cell": {"a": 6.868, "b": 7.229, "c": 10.091, "beta": 109.93}, "sites": [["Cs", "2e", 0.1868, 0.25, 0.4128], ["Ba", "2e", 0.2828, 0.25, 0.9646], ["As", "2e", 0.6728, 0.25, 0.791], ["Se", "2e", 0.841, 0.25, 0.0364], ["Se", "2e", 0.8972, 0.25, 0.6668], ["Se", "4f", 0.4627, 0.5093, 0.7439]], "relaxed_in": "r²SCAN+rVV10", "starting_structure": "a calculated one from the Alexandria database"}, "ground_state": {"method": "r²SCAN+rVV10", "program": "dft", "energy_above_hull_meV_per_atom": 0, "magnetic_order": "none"}, "run_times": {"this_property": ["r²SCAN+rVV10 single point with band energies, 6 runs (14 atoms, 24 k-points): from 21 s (bands at 39 k-points) to 43 s (bands at 320 k-points) on 16 vCPUs (Intel Xeon), summing to 3.4 min.", "BoltzTraP2, band interpolation and Boltzmann transport (14 atoms, 6 bands, 676 irreducible k-points): 22 s on 4 vCPUs (AMD EPYC).", "Together these used 55 vCPU-minutes."]}}